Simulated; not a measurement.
{"step": "EtCpH* → (EtCp)* + H*", "abbreviations": {"EtCpH": "1-ethylcyclopentadiene, C7H10", "EtCp": "ethylcyclopentadienyl, C7H9"}, "face": "CsCl-type RuSi(110)", "about": "Part of a network of reactions for the thermal atomic layer deposition of RuSi on itself. The slab was cut from the crystal at rev-vdW-DF2's lattice (a = 2.931 Å), and is 6.3 Å thick, with its lowest 50% of atoms held and Ru and Si outermost. In rev-vdW-DF2 it had the lowest surface energy of 8 endings of 5 low-index faces that aren't polar, each in its smallest cell, at chemical potentials midway between those of the film's equilibria with its two neighbouring solids. In rev-vdW-DF2's tests of this slab with Cl, CO and an adatom, a finer k-mesh than the energies' moved an energy of adsorption by up to 0.03 eV (1.5%), a wider cell (where the site was the same) by 0.02 eV (1.1%), and more held layers by 0.04 eV (2.2%), where the percentages are of those energies' mean size. The film is taken to be this form of the crystal, though it may grow in another, or be amorphous.", "method": "Plane-wave PAW DFT in our DFT code. rev-vdW-DF2 made the structures and vibrations, from starts that learned potentials proposed, and r²SCAN+rVV10, optB88-vdW and RPBE are single points on those structures. optB88-vdW is close kin to rev-vdW-DF2, so their agreement shows little, and RPBE has no dispersion, so it binds large fragments too weakly. A star marks what is adsorbed. Each fragment is alone in its cell on a clean face, where a film that grows is crowded and rough. Energies are electronic, with no zero-point energy unless they say so. The slab is Ru32Si32, with its lowest 32 atoms held, in a cell of 0.97 nm² by 25 Å, with a dipole correction. Its k-mesh is 2×2 shifted for structures and 3×3 for energies, which are extrapolated from a Gaussian smearing of 0.2 eV. Each energy had a search for lower electronic states. rev-vdW-DF2's also tested for a magnet, and the other methods have spin only where it found one. Wavenumbers are with the slab held still, so by the reduced mass the stretch of a bond to one of its atoms is too low, by up to about half where that atom is much the lighter. Reactants and products are each at their lowest found, and apart, from runs that aren't among those timed here. Free molecules and solids were relaxed in rev-vdW-DF2 too, in cells and meshes of their own, and each method has one cutoff for them and the slab. Atoms count as bonded within 1.22 times the sum of their covalent radii plus 0.1 Å, and hollows of different stacking aren't told apart.", "search": "The learned potential PET-MAD began 18 scans and 40 guesses with the bonds half made, and refined the lowest, which it also tried at 24 other places. Another learned potential climbed from 32 copies of the lowest tops. DFT tried 4 of the lowest paths, and a lower one may exist. Moves between sites and conformers are taken to be faster than the step. One calculator jumped between all these structures, which is the likely cause of any warning on its trajectory's energy.", "known_errors": ["Against 15 barriers of small molecules on Ru, Rh, Ir and NiAl, derived from measurements (three are those of functionals that match molecular beams, one of them RPBE), the mean absolute error was 0.41 eV (46% of the mean size) in rev-vdW-DF2, 0.50 (55%) in r²SCAN+rVV10, 0.35 (39%) in optB88-vdW and 0.16 (18%) in RPBE. On average rev-vdW-DF2 put the 7 from the gas 0.56 eV (77%) too low, the 5 splittings on the surface 0.29 eV (31%) too low and the 3 recombinations 0.28 eV (22%) too high. In rev-vdW-DF2, 29 differences between them of over 0.2 eV (0.87 on average) were 58% off, and 86% had the right sign. So rev-vdW-DF2 missed our pass mark (0.2 eV and 25%, with differences under 50% off and 85% right in sign). RPBE met it. Trends between faces are barely tested. No measured case had a halogen, a precursor or a large ligand, or was on Mo or a silicide.", "A random 162 steps were searched again on PET-MAD alone, about three times as hard and from another seed. In rev-vdW-DF2 its top was over 0.1 eV lower (about 14% of a typical barrier) in 24, and that much higher in 11. Only 10 of the lower ones were converged saddles that lead to the products, and those were at most 0.5 eV lower.", "As a test of the program alone, VASP made r²SCAN+rVV10 single points on the same structures for 1099 steps of smaller fragments without spin. Its barriers differed from our DFT code's by a mean 0.004 eV (0.6% of their mean size), and by at most 0.03."], "outcome": "The top is a saddle that was converged on DFT's forces, with a negative curvature along its mode. DFT relaxations from its two sides gave the structures before and after it. Those could stop at 0.05 eV/Å, so either may be a shelf and no true minimum.", "top_above_the_reactants_eV": {"rev-vdW-DF2": 0.88, "r²SCAN+rVV10": 0.95, "optB88-vdW": 0.89, "RPBE": 0.87, "range": "0.08 eV, 9% of their mean size (0.07 eV without RPBE)"}, "top_above_the_free_molecule_eV": {"rev-vdW-DF2": -0.57, "r²SCAN+rVV10": -0.62, "optB88-vdW": -0.45, "RPBE": 1.1, "range": "1.72 eV, 251% of their mean size (0.17 eV without RPBE)", "signs": "differ, but only by RPBE's"}, "reaction_energy_eV": {"rev-vdW-DF2": 0.17, "r²SCAN+rVV10": 0.17, "optB88-vdW": 0.2, "RPBE": 0.28, "range": "0.11 eV, 54% of their mean size (0.03 eV without RPBE)", "signs": "agree"}, "rates": {"about": "By transition-state theory, at kT/h over the highest in free energy of the top and the two sides, with no tunnelling, diffusion or count of equivalent paths. Where two fragments meet, a constant is per site, and is to be multiplied by both coverages. The adsorbate's atoms vibrate harmonically on a rigid slab, with imaginary modes and those under 50 cm⁻¹ raised to that, which understates the entropy of what is loosely bound.", "°C": [200, 300, 400], "forward": {"rev-vdW-DF2_zero_point_change_to_the_top_eV": -0.22, "rev-vdW-DF2_prefactor_over_the_top_at_300_°C_per_s": "1.8e+13", "log10_rate_constant_per_s": {"rev-vdW-DF2": [6.1, 7.4, 8.4], "r²SCAN+rVV10": [5.3, 6.8, 7.8], "optB88-vdW": [6.0, 7.3, 8.3], "RPBE": [6.2, 7.5, 8.5], "range": [0.9, 0.7, 0.7], "range_without_RPBE": [0.8, 0.6, 0.6]}}, "backward": {"rev-vdW-DF2_zero_point_change_to_the_top_eV": -0.07, "rev-vdW-DF2_prefactor_over_the_top_at_300_°C_per_s": "1.5e+13", "log10_rate_constant_per_s": {"rev-vdW-DF2": [6.3, 7.5, 8.4], "r²SCAN+rVV10": [5.5, 6.9, 7.9], "optB88-vdW": [6.5, 7.7, 8.5], "RPBE": [7.6, 8.6, 9.3], "range": [2.1, 1.7, 1.4], "range_without_RPBE": [1.0, 0.8, 0.6]}}, "from_the_gas": {"about": "Of an ideal gas that is trapped at every collision, and then either leaves or takes this step, on 15 sites a nm².", "collisions_per_site_and_s_at_10_Pa": [8300.0, 7600.0, 7000.0], "log10_chance_per_collision": {"rev-vdW-DF2": [0.0, -0.1, -0.3], "r²SCAN+rVV10": [0.0, 0.0, -0.2], "optB88-vdW": [-0.1, -0.4, -1.0], "RPBE": [-15.8, -13.9, -12.5], "range": [15.8, 13.9, 12.3], "range_without_RPBE": [0.1, 0.4, 0.8]}}}, "in_rev-vdW-DF2": {"apart": {"EtCpH*": "C to 1 Ru (×4)", "(EtCp)*": "C to 1 Si; C to 1 Ru (×4)", "H*": "H to 1 Ru"}, "along_the_path": {"before": {"eV_against_the_top_on_the_structures_mesh": -0.85, "parting_C15–H16_Å": 1.1, "bonded": "C to 1 Ru (×4)"}, "top": {"eV_against_the_top_on_the_structures_mesh": 0.0, "parting_C15–H16_Å": 1.54, "bonded": "C to 1 Ru (×3); H to 1 Ru"}, "after": {"eV_against_the_top_on_the_structures_mesh": -0.54, "parting_C15–H16_Å": 3.07, "bonded": "C to 1 Ru (×3); H to 1 Ru"}}, "at_the_top": {"bonds_to_the_slab_Å": {"C9–Ru(s)": [2.43], "C11–Ru(s)": [2.32], "C13–Ru(s)": [2.41], "H16–Ru(s)": [1.94]}, "own_bonds_Å": {"C1–C5": 1.52, "C5–H7": 1.14, "C5–C8": 1.48, "C8–C9": 1.43, "C9–C11": 1.48, "C11–C13": 1.43, "C8–C15": 1.43, "C13–C15": 1.47}, "bader_charge_e": -0.27, "bader_charges_e": {"C1": 0.03, "C5": 0.03, "C8": -0.02, "C9": -0.14, "C11": -0.11, "C13": -0.11, "C15": -0.09}, "work_function_eV": {"clean": 5.14, "with_it": 4.21}, "d_band_centre_of_the_bonded_atoms_when_clean_eV": -1.33, "largest_move_of_a_slab_atom_Å": 0.19, "wavenumbers_cm-1": "1080i 56 85 105 121 183 192 227 247 295 371 438 540 561 597 674 717 763 778 791 857 876 890 961 968 976 1035 1046 1048 1090 1159 1191 1211 1282 1289 1339 1353 1360 1371 1423 1438 1449 2437 2935 2951 2995 3013 3070 3073 3081 3110", "structure_Å": "C1 0.00 0.00 3.52; H2 1.09 0.08 3.64; H3 -0.31 0.77 2.79; H4 -0.48 0.24 4.48; C5 -0.38 -1.40 3.05; H6 -0.03 -2.17 3.76; H7 0.20 -1.64 2.10; C8 -1.81 -1.62 2.73; C9 -2.77 -0.65 2.30; H10 -2.73 0.39 2.62; C11 -4.05 -1.38 2.14; H12 -5.00 -0.91 2.41; C13 -3.79 -2.77 2.29; H14 -4.55 -3.50 2.55; C15 -2.37 -2.93 2.64; H16 -1.66 -3.60 1.45; H17 -2.03 -3.75 3.27; Ru(s) -2.56 0.06 -0.01; Ru(s) -4.31 -2.21 0.00; Ru(s) -0.94 -4.56 -0.08"}}, "notes": ["In RPBE the reactant lies above the free molecule at this structure, so that method's rates here mean little.", "No barrier was sought between the gas and its adsorbed state."], "run_times": ["a search for a fragment's poses with the learned potential PET-MAD (81 atoms): 413 s on 16 vCPUs (AMD EPYC).", "a search for a step's saddles with the learned potential PET-MAD (81 atoms): 664 s on 16 vCPUs (Intel Xeon).", "rev-vdW-DF2 search for a saddle and its ends in our DFT code, with the learned potential PET-MAD choosing the steps, 2 runs (81 atoms): 439 to 2,167 s each on 16 vCPUs (AMD EPYC, Intel Xeon).", "rev-vdW-DF2 relaxation of a slab in our DFT code (64 atoms): 22 s on 16 vCPUs (AMD EPYC).", "rev-vdW-DF2 single point on a slab in our DFT code, with a search for lower electronic states, 3 runs (64 to 81 atoms): 13 to 217 s each on 16 vCPUs (AMD EPYC).", "r²SCAN+rVV10 single point on a slab in our DFT code, with a search for lower electronic states, 2 runs (64 to 81 atoms): 79 to 111 s each on 16 vCPUs (AMD EPYC).", "optB88-vdW single point on a slab in our DFT code, with a search for lower electronic states, 2 runs (64 to 81 atoms): 22 to 68 s each on 16 vCPUs (AMD EPYC, Intel Xeon).", "RPBE single point on a slab in our DFT code, with a search for lower electronic states, 2 runs (64 to 81 atoms): 19 to 46 s each on 16 vCPUs (AMD EPYC, Intel Xeon).", "searches for saddles and their ends with a learned potential, and not DFT (81 atoms): 33 s on one shared H100.", "rev-vdW-DF2 force constants of an adsorbate by finite differences in our DFT code, 3 runs (81 atoms): 345 to 1,222 s each on 16 vCPUs (AMD EPYC)."]}